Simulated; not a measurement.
{"subject": "Diffusion of one Bi adatom on bare NiAl(110)", "series": ["Adatoms on bare NiAl(110), in which the adatom changes", "Bi adatoms on bare faces of compounds and semiconductors, in which the substrate changes"], "substrate": "The cell has Al₃₂Ni₃₂ and one adatom, in 11.43 × 9.90 Å at 125°, and is 21.6 Å high. The slab was cut from the bulk crystal, with 4 atomic layers. The lowest 2 are held at the bulk's places. Its lattice constants are r²SCAN+rVV10's. The clean slab was relaxed in each semilocal method, also from one random shake, which found nothing lower by over 0.02 eV.", "method": {"r²SCAN+rVV10": "Plane-wave PAW in the DFT code, with a cutoff of 510 eV (the middle of a smooth one), 3 × 3 k-points centred on Γ, Gaussian smearing of 0.15 eV extrapolated to zero, and a dipole correction. Sites and saddles were run without spin, unless a test of each found a lower magnetic state. Each site and saddle is converged to 0.03 eV/Å on DFT's own forces, and each saddle's DFT curvature along its path is negative or nearly zero, unless a doubt says otherwise. Forces had an SCF tolerance of 1e-6 eV an atom, which is looser than the default. Each energy had the default, and the program's search for lower electronic states.", "rev-vdW-DF2": "Converged in the same way in the same cell, with a cutoff of 420 eV. Its points began at r²SCAN+rVV10's, and it had no search of its own for other sites or paths.", "RPBE": "Converged in the same way in the same cell, with a cutoff of 420 eV. Its points began at r²SCAN+rVV10's, and it had no search of its own for other sites or paths.", "search": "The learned potential PET-OMat-S v1.0.0, corrected to this case's 14 r²SCAN+rVV10 points, proposed the structures. From 5 unlike places it found 2 sites and traced 2 paths between sites. Exchange with the surface's atoms isn't covered. Every energy here is DFT's, but which sites a saddle joins, and the stability of each point in other directions, rest on that corrected potential.", "left_out": "The energies have no zero-point or thermal part, and no spin–orbit coupling. The cell is neutral, and the surface has no defects but those named."}, "known_errors": ["Against 87 measured barriers on flat faces, mostly of metals, r²SCAN+rVV10's median error is 26% (0.08 eV), more often too high than too low, which misses our mark of 20%. Between cases that share an adatom or a substrate and differ by over 0.1 eV, it has the right order in 169 of 186 pairs, with a mean error of 47% of the mean difference. The measurements have errors too, and those of different laboratories sometimes differ severalfold. Only 9 of them aren't on metals (Ge(001), Si(001), TiO2(110), graphene), and there the median error is 31% (0.09 eV), or 26% in PBEsol.", "Against 26 measured adsorption energies of metal atoms, nearly all on metals, r²SCAN+rVV10's median error is 26% (0.53 eV; always guessing the measured median gives 15%), and it binds too strongly in 21. That misses our mark of 10%.", "A harder search from other starts, begun on another potential, was made for 19 random cases of this sort (4 slower ones, on the less symmetric faces above all, had not ended, and may do worse). It changed 1 of 18 barriers by over 0.03 eV (+0.12 eV), and 3 more had a value in only one of the searches. Rearranged structures are only met by chance, and it met one over 0.1 eV below the usual search's lowest in 4 of those cases. In one its lowest site was 0.1 eV (3%) lower.", "Thicker or wider slabs of this sort weren't tried with an adatom."], "meanings": "An adsorption energy is from the clean slab and the free atom, and is negative where the atom binds. A barrier for hopping is the highest saddle on the lowest route that was found from the adatom's lowest site to a copy of it, less that site's energy. A structure counts as rearranged, and not as a site, if an atom of the slab has left its place, or if the adatom lies over 2 Å below where it would touch the slab from above (by covalent radii).", "energies_eV": {"barrier for hopping, in the easiest direction": {"r²SCAN+rVV10": 0.472, "rev-vdW-DF2": 0.422, "RPBE": 0.404}, "barrier for hopping, in any other direction": {"r²SCAN+rVV10": 0.567, "rev-vdW-DF2": 0.526, "RPBE": 0.476}, "adsorption energy": {"r²SCAN+rVV10": -3.358, "rev-vdW-DF2": -3.417, "RPBE": -2.713}}, "agreement_between_methods": ["The barrier for hopping spans 0.068 eV among these 3 methods, or 16% of their mean size.", "The adsorption energy spans 0.704 eV among these 3 methods, or 22% of their mean size.", "They agree on the sign of each energy that more than one of them gives."], "rates_per_second": {"about": "At 25, 100, 250 and 400 °C, for crossing one copy of that saddle from the site that its barrier counts from, by transition-state theory with no tunnelling or recrossing. Every method takes r²SCAN+rVV10's prefactors, which treat the adatom alone, on a held slab, as a quantum harmonic oscillator. The prefactors haven't been checked against measurements, and an error of 0.1 eV in a barrier changes a rate 49-fold at 25 °C and 5.6-fold at 400 °C.", "hopping, in the easiest direction": {"prefactor": "1.8e12, 1.8e12, 1.8e12, 1.8e12 (from vibrations of 1.6, 1.6 and 3.5 THz at the site, and 1.3 and 3.6 THz across the saddle)", "r²SCAN+rVV10": "1.9e4, 7.7e5, 5.2e7, 5.3e8", "rev-vdW-DF2": "1.3e5, 3.7e6, 1.6e8, 1.3e9", "RPBE": "2.7e5, 6.4e6, 2.3e8, 1.7e9", "fastest_over_slowest": "14, 8.3, 4.5, 3.2"}, "hopping, in any other direction": {"prefactor": "1.2e12, 1.2e12, 1.2e12, 1.2e12 (from vibrations of 1.6, 1.6 and 3.5 THz at the site, and 2.0 and 3.4 THz across the saddle)", "r²SCAN+rVV10": "3.2e2, 2.7e4, 4.2e6, 7.0e7", "rev-vdW-DF2": "1.6e3, 9.6e4, 1.0e7, 1.4e8", "RPBE": "1.1e4, 4.6e5, 3.2e7, 3.3e8", "fastest_over_slowest": "35, 17, 7.5, 4.8"}}, "routes_in_r²SCAN+rVV10": {"barrier for hopping, in the easiest direction": "The route runs along [001]. On the corrected potential the route has 1 move, of 2.9 Å, and advances by (-2.9, 0.0) Å.", "barrier for hopping, in any other direction": "The route runs across [001]. On the corrected potential the route has 1 move, of 4.0 Å, and advances by (0.0, -4.0) Å."}, "sites_and_saddles_in_r²SCAN+rVV10": {"lowest site": {"nearest_neighbours_A": "2 Ni at 2.63, 2 Al at 2.89", "height_over_the_clean_slab's_outermost_atom_A": 2.03, "most_displaced_atom_of_the_slab": "Al, by 0.06 Å", "adatom's_Bader_charge_e": -0.23, "adatom's_Hirshfeld_moment_muB": 0.0, "change_in_the_work_function_eV": -0.26, "atoms_around_the_adatom_A": "Bi 0.00 0.00 0.00; Ni 1.47 0.00 -2.18; Ni -1.47 0.00 -2.18; Al 0.00 2.08 -2.01; Al 0.00 -2.08 -2.01; Al 2.85 2.02 -2.04; Al 2.85 -2.03 -2.04; Al -2.86 2.02 -2.04; Al -2.86 -2.03 -2.04; Al 0.00 0.00 -4.10"}, "saddle of the hop in the easiest direction": {"energy_over_the_lowest_site_eV": 0.472, "nearest_neighbours_A": "1 Ni at 2.50, 1 Al at 2.86, 1 Al at 2.87", "height_over_the_clean_slab's_outermost_atom_A": 2.1, "most_displaced_atom_of_the_slab": "Ni, by 0.18 Å", "adatom's_Bader_charge_e": -0.3, "adatom's_Hirshfeld_moment_muB": 0.0, "change_in_the_work_function_eV": -0.31, "adatom's_rough_share_of_the_motion_along_the_path": 0.9, "atoms_around_the_adatom_A": "Bi 0.00 0.00 0.00; Ni 0.00 -0.91 -2.33; Al -1.42 1.32 -2.10; Al 1.43 1.32 -2.10; Ni -2.81 -0.76 -2.26; Ni 2.82 -0.75 -2.26; Al -1.43 -2.83 -2.11; Al 1.44 -2.83 -2.11; Ni 0.00 3.32 -2.29"}, "saddle of the hop in another direction": {"energy_over_the_lowest_site_eV": 0.567, "nearest_neighbours_A": "2 Al at 2.69, 2 Ni at 2.94", "height_over_the_clean_slab's_outermost_atom_A": 2.08, "most_displaced_atom_of_the_slab": "Al, by 0.17 Å", "adatom's_Bader_charge_e": -0.51, "adatom's_Hirshfeld_moment_muB": 0.0, "change_in_the_work_function_eV": -0.31, "adatom's_rough_share_of_the_motion_along_the_path": 0.97, "atoms_around_the_adatom_A": "Bi 0.00 0.00 0.00; Al 1.57 0.00 -2.19; Al -1.57 0.00 -2.19; Ni 0.00 -1.96 -2.19; Ni 0.00 1.97 -2.19; Ni 0.00 0.00 -4.19; Ni 2.93 -2.04 -2.28; Ni -2.93 -2.04 -2.28; Ni 2.93 2.05 -2.28"}}, "clean_surface": {"work_function_eV": {"r²SCAN+rVV10": 4.87, "rev-vdW-DF2": 4.87, "RPBE": 4.61}, "top_layer's_d_band_centre_from_the_Fermi_level_eV": {"r²SCAN+rVV10": {"Ni": -1.64}}}, "free_atom": {"moment_muB": {"r²SCAN+rVV10": 3.0, "rev-vdW-DF2": 3.0, "RPBE": 3.0}}, "run_times": ["r²SCAN+rVV10 relaxation of a clean slab (64 atoms): 407 s on 16 vCPUs (AMD EPYC).", "search for sites and paths on the learned potential PET-OMat-S v1.0.0 (65 atoms): 60 s on 8 vCPUs (AMD EPYC).", "r²SCAN+rVV10 single points that steer the search in the DFT code, 2 runs (65 atoms): 16 to 18 s each on one H100.", "search for sites and paths on the learned potential PET-OMat-S v1.0.0, corrected to the DFT points so far, 3 runs (65 atoms): 115 to 142 s each on 8 vCPUs (AMD EPYC, Intel Xeon).", "r²SCAN+rVV10 points that settle a minimum, and its search for lower states, in the DFT code, 2 runs (65 atoms): 33 to 39 s each on one H100.", "r²SCAN+rVV10 points that settle a saddle, and its search for lower states, in the DFT code, 2 runs (65 atoms): 39 to 56 s each on one H100.", "r²SCAN+rVV10 single point of a clean slab, with the search for lower states, in the DFT code (64 atoms): 502 s on 16 vCPUs (AMD EPYC).", "r²SCAN+rVV10 states of a free atom in the DFT code (1 atoms): 66 s on 8 vCPUs (AMD EPYC).", "r²SCAN+rVV10 single points for the adatom's vibrations in the DFT code, 3 runs (65 atoms): 20 to 33 s each on one H100.", "rev-vdW-DF2 relaxation of a clean slab, 2 runs (64 atoms): 36 to 160 s each on 16 vCPUs (AMD EPYC).", "rev-vdW-DF2 single point of a clean slab, with the search for lower states, in the DFT code (64 atoms): 246 s on 16 vCPUs (Intel Xeon).", "rev-vdW-DF2 states of a free atom in the DFT code (1 atoms): 22 s on 8 vCPUs (AMD EPYC).", "rev-vdW-DF2 points that settle a minimum, and its search for lower states, in the DFT code (65 atoms): 49 s on one H100.", "rev-vdW-DF2 points that settle a saddle, and its search for lower states, in the DFT code, 2 runs (65 atoms): 26 to 32 s each on one H100.", "RPBE relaxation of a clean slab, 2 runs (64 atoms): 27 to 177 s each on 16 vCPUs (AMD EPYC).", "RPBE single point of a clean slab, with the search for lower states, in the DFT code (64 atoms): 148 s on 16 vCPUs (AMD EPYC).", "RPBE states of a free atom in the DFT code (1 atoms): 14 s on 8 vCPUs (AMD EPYC).", "RPBE points that settle a minimum, and its search for lower states, in the DFT code (65 atoms): 29 s on one H100.", "RPBE points that settle a saddle, and its search for lower states, in the DFT code, 2 runs (65 atoms): 26 to 27 s each on one H100."]}